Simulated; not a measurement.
{"formula": "AcCu2Al", "space_group": "R-3m", "property": "electric field gradients and quadrupole couplings", "method": {"name": "r²SCAN", "program": "dft", "known_error": "In our tests on 74 crystals, 83 quadrupole couplings of various elements lay typically 10% from the measured ones, and within 25% four times in five, though small ones can be far off."}, "notes": ["The gradients are for atoms at rest. Vzz is the tensor's principal value of largest size. A coupling is the size of eQVzz/h, for the isotope's tabulated quadrupole moment Q (Stone, IAEA, INDC(NDS)-0833, 2021).", "We haven't compared a gradient at Ac with measurement, so the known error doesn't cover it.", "The values leave out spin–orbit coupling."], "caution": "Some of these results are doubtful; see the notes after them.", "values": {"sites": {"Ac": {"Vzz_1e21_V_per_m2": -29.2, "asymmetry": 0.0}, "Cu": {"Vzz_1e21_V_per_m2": 6.51, "asymmetry": 0.0, "Vzz_axis": "along c", "isotope": "63Cu", "quadrupole_coupling_size_MHz": 34.6, "highest_NQR_line_MHz": 17.3}, "Al": {"Vzz_1e21_V_per_m2": 2.29, "asymmetry": 0.0, "isotope": "27Al", "quadrupole_coupling_size_MHz": 8.11, "highest_NQR_line_MHz": 2.43}}}, "structure": {"cell": {"a": 4.286, "c": 15.965}, "sites": [["Ac", "3a", 0, 0, 0], ["Cu", "6c", 0, 0, 0.193], ["Al", "3b", 0, 0, 0.5]], "relaxed_in": "r²SCAN", "starting_structure": "a calculated one from the Alexandria database"}, "ground_state": {"method": "r²SCAN", "program": "dft", "energy_above_hull_meV_per_atom": 0, "magnetic_order": "none"}, "notes_on_the_results": {"notes": ["By Löwdin's projections, Cu's d orbitals hold 9.71 electrons, and dxy + dx²−y² − (dxz + dyz)/2 − dz² is −0.02, with z along the axis of Vzz. These counts move charge from anions to cations, so they compare only between sites with like neighbours, and to about 0.03 electron. A positive imbalance makes Vzz more positive, but uneven p orbitals, which aren't counted, often outweigh it.", "At Ac and Al, a coarser mesh of k-points may change the gradient by up to a quarter, or by 0.04 × 10²¹ V/m² where it is small."]}, "run_times": {"this_property": ["r²SCAN single point with electric field gradients, 2 runs (4 atoms): 16 s (5,400 k-points) and 75 s (16,000 k-points) on 16 vCPUs (Intel Xeon).", "r²SCAN single point (4 atoms, 2,560 k-points): 41 s on 4 vCPUs (Intel Xeon).", "Together these used 27 vCPU-minutes."]}}